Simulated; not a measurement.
{"formula": "Ca2VO4Cl", "space_group": "Pbcm", "property": "orbital make-up of the electronic states", "method": {"name": "r²SCAN, with Löwdin's projections of the states", "program": "our DFT code", "known_error": "In our tests on 61 crystals, our DFT code and VASP agreed within 0.05 eV on a centre and 1 point on a share nine times in ten, but another choice of orbitals often changes a share by 10 to 60% of itself, and typically moves a centre by 0.1 eV, or by 0.3 for an early metal's d and 0.7 for a metal's p."}, "notes": ["Our DFT code projects the states on free atoms' orbitals, made orthogonal by Löwdin's method, and our own script averages over energy, so counts and shares are approximate.", "A shell's centre is the mean energy of the middle 80% of its filled states, over all its element's atoms, and its marks are the means around their 10% and 90% points. Its count includes its share of the bonds, so a formally empty shell has one too.", "What a shell has below the lowest energy that is counted, as in the 2s bands of N, O and F, is left out, so its count can be short.", "Energies are from the valence-band top, and states are counted down to −12 eV. A shell may have gaps between its marks, so its centre is a mean and needn't be a level. Weight in a distant band can pull a mark far out, and the centre too.", "The shares of the highest filled and the lowest empty state are means over any states that are degenerate with them. Those within 0.3 eV can differ, since a flatter band nearby can outweigh that state.", "The rest of the states lies in shells that aren't named, such as most elements' outer s, or in no orbital, as between the atoms. Most metals' empty p shells aren't projected on, so their neighbours' counts and shares take in part of that weight.", "The empty d shell of Ca is projected on for the shares, and not for the counts.", "The d shell of Ca is wide enough to take in part of the neighbours' states, so its weight in the filled states can be too high.", "The remaining notes are on the crystal's structure and ground state.", "In our tests on thirteen oxides of pentavalent V, the gap in r²SCAN was from 13% narrower than the measured one to 30% wider, and more often wider."], "structure": {"cell": {"a": 6.291, "b": 7.13, "c": 11.036}, "sites": [["Ca", "4c", 0.1207, 0.25, 0], ["Ca", "4d", 0.3603, 0.528, 0.25], ["V", "4c", 0.6258, 0.25, 0], ["O", "8e", 0.2107, 0.5651, 0.0286], ["O", "8e", 0.464, 0.231, 0.624], ["Cl", "4d", 0.0146, 0.808, 0.25]], "relaxed_in": "r²SCAN", "starting_structure": "a measured one from the Crystallography Open Database"}, "values": {"filled_shells": {"V 3d": {"electrons_per_atom": 3.0, "centre_eV": -3.17, "lower_mark_eV": -3.7, "upper_mark_eV": -2.2}, "O 2p": {"electrons_per_atom": 5.0, "centre_eV": -2.06, "lower_mark_eV": -3.5, "upper_mark_eV": -0.7}, "Cl 3p": {"electrons_per_atom": 5.8, "centre_eV": -1.2, "lower_mark_eV": -2.5, "upper_mark_eV": -0.3}}, "shares_within_0.3_eV_of_the_valence_band_top_percent": {"Cl 3p": 81, "O 2p": 16, "Ca 3d": 1, "the rest": 1}, "shares_within_0.3_eV_of_the_conduction_band_bottom_percent": {"V 3d": 68, "O 2p": 24, "Ca 3d": 4, "the rest": 4}, "shares_of_the_highest_filled_state_percent": {"Cl 3p": 82, "O 2p": 16, "Ca 3d": 1}, "shares_of_the_lowest_empty_state_percent": {"V 3d": 71, "O 2p": 19, "Ca 3d": 5, "the rest": 5}}, "ground_state": {"method": "r²SCAN", "program": "our DFT code", "energy_above_hull_meV_per_atom": 0, "magnetic_order": "none"}, "run_times": {"this_property": ["Our DFT code, r²SCAN single point with density of states, 2 runs (32 atoms, 48 k-points, 360-point k-mesh for the density of states): 51 to 53 s each on 16 vCPUs (AMD EPYC).", "Of these, the runs added for the analysis of the shells (methods run: r²SCAN) used 14 vCPU-minutes.", "Of these, the runs added for the analysis of the band edges (methods run: r²SCAN) used 14 vCPU-minutes.", "A calculation may also rest on runs that weren't added for it."]}}